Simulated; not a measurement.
{"formula": "Ba7Cl2F12", "space_group": "P-6", "property": "spin–orbit splittings at the band edges", "method": {"name": "r²SCAN with spin–orbit coupling", "program": "dft", "known_error": "In our tests on 11 semiconductors with no atom heavier than tellurium, r²SCAN's split-off energies were typically 5% under the measured ones (in Carrier and Wei, arXiv:cond-mat/0403409), while its gaps are usually too narrow, and its spin splittings have had only one test against measurement (Sakano et al., arXiv:1205.3005)."}, "notes": ["The bands, and so the gap, were made self-consistent with spin–orbit coupling, with no atom moved.", "The remaining notes are on the crystal's structure and ground state.", "The gap of a halide in r²SCAN is typically 25 to 35% too narrow, by our tests."], "caution": "Some of these results are doubtful; see the notes after them.", "values": {"r²SCAN_gap_without_the_coupling_eV": 6.71, "r²SCAN_gap_with_the_coupling_eV": 6.67, "valence_top_at": "Γ", "conduction_bottom_at": "Γ", "valence_spin_splitting_meV": 0, "valence_spin_splitting_coefficient_α_eV_Å": "under 0.05", "conduction_spin_splitting_meV": 0, "conduction_spin_splitting_coefficient_α_eV_Å": "under 0.05"}, "structure": {"cell": {"a": 10.638, "c": 4.166}, "sites": [["Ba", "1a", 0, 0, 0], ["Ba", "3j", 0.409, 0.1095, 0], ["Ba", "3k", 0.1128, 0.7112, 0.5], ["Cl", "1c", "1/3", "2/3", 0], ["Cl", "1f", "2/3", "1/3", 0.5], ["F", "3j", 0.1217, 0.2767, 0], ["F", "3j", 0.4314, 0.3688, 0], ["F", "3k", 0.0494, 0.4358, 0.5], ["F", "3k", 0.2159, 0.1179, 0.5]], "relaxed_in": "r²SCAN", "starting_structure": "a calculated one from the Materials Project"}, "ground_state": {"method": "r²SCAN", "program": "dft", "energy_above_hull_meV_per_atom": 2, "magnetic_order": "none"}, "notes_on_the_results": {"notes": ["Without the coupling, the valence edge at Γ has three levels within 63 meV. With it, the second pair of levels there lies 56 meV lower than the first, and the third 173 meV lower. The closest fit to one threefold level has a split-off energy of 137 meV. That doesn't count as a value, since without the coupling another level lies only 225 meV beyond them, and may be among those pairs.", "Without the coupling, the conduction edge isn't a threefold level that lies clear of the other bands, so it gets no split-off energy.", "Spins at the valence edge: the band's two branches lie within 1 meV of each other. Near Γ they have no splitting that is linear in k, or one with a coefficient under 0.05 eV Å.", "Spins at the conduction edge: the band's two branches lie within 1 meV of each other. Near Γ they have no splitting that is linear in k, or one with a coefficient under 0.05 eV Å."]}, "run_times": {"this_property": ["r²SCAN+SOC single point with band energies (21 atoms, 54 k-points, with a search for the band edges over many further k-points): 1.8 min on 16 vCPUs (AMD EPYC)."]}}